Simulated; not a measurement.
{"formula": "C12H13FO4", "space_group": "P2_1", "property": "orbital make-up of the electronic states", "method": {"name": "r²SCAN+rVV10, with Löwdin's projections of the states", "program": "our DFT code", "known_error": "In our tests on 61 crystals, our DFT code and VASP agreed within 0.05 eV on a centre and 1 point on a share nine times in ten, but another choice of orbitals often changes a share by 10 to 60% of itself, and typically moves a centre by 0.1 eV, or by 0.3 for an early metal's d and 0.7 for a metal's p."}, "notes": ["Our DFT code projects the states on free atoms' orbitals, made orthogonal by Löwdin's method, and our own script averages over energy, so counts and shares are approximate.", "A shell's centre is the mean energy of the middle 80% of its filled states, over all its element's atoms, and its marks are the means around their 10% and 90% points. Its count includes its share of the bonds, so a formally empty shell has one too.", "What a shell has below the lowest energy that is counted, as in the 2s bands of N, O and F, is left out, so its count can be short.", "Energies are from the valence-band top, and states are counted down to −12 eV. A shell may have gaps between its marks, so its centre is a mean and needn't be a level. Weight in a distant band can pull a mark far out, and the centre too.", "The shares of the highest filled and the lowest empty state are means over any states that are degenerate with them. Those within 0.3 eV can differ, since a flatter band nearby can outweigh that state.", "The rest of the states lies in shells that aren't named, such as most elements' outer s, or in no orbital, as between the atoms.", "The remaining notes are on the crystal's structure and ground state.", "In a crystal of molecules, the gap in r²SCAN+rVV10 was typically 35 to 45% narrower than by G₀W₀ in our tests."], "structure": {"cell": {"a": 4.92, "b": 10.315, "c": 10.845, "beta": 102.5}, "sites": [["C", "2a", 0.014, 0, 0.4333], ["C", "2a", 0.0368, 0.3051, 0.9617], ["C", "2a", 0.0542, 0.5895, 0.7873], ["C", "2a", 0.1126, 0.7023, 0.9808], ["C", "2a", 0.1566, 0.6022, 0.5198], ["C", "2a", 0.155, 0.0539, 0.3336], ["C", "2a", 0.2846, 0.4482, 0.3602], ["C", "2a", 0.2974, 0.5711, 0.4158], ["C", "2a", 0.4293, 0.4228, 0.2662], ["C", "2a", 0.4538, 0.669, 0.3748], ["C", "2a", 0.4035, 0.1457, 0.7198], ["C", "2a", 0.4186, 0.0224, 0.7718], ["H", "2a", -0.0577, 0.8938, -0.0175], ["H", "2a", -0.0813, 0.3275, 0.8668], ["H", "2a", 0.12, 0.4181, 0.6045], ["H", "2a", 0.1416, 0.6133, 0.0366], ["H", "2a", 0.1713, 0.9602, 0.5109], ["H", "2a", 0.1616, 0.3714, 0.3895], ["H", "2a", 0.2442, 0.2724, -0.0447], ["H", "2a", 0.2727, 0.1416, 0.3685], ["H", "2a", 0.3154, 0.7347, 0.9677], ["H", "2a", 0.2819, 0.2205, 0.7529], ["H", "2a", 0.4254, 0.328, 0.2232], ["H", "2a", 0.4587, 0.7643, 0.417], ["H", "2a", 0.461, 0.9946, 0.2556], ["O", "2a", 0.0575, 0.1708, 0.1429], ["O", "2a", 0.1802, 0.7101, 0.5687], ["O", "2a", 0.2868, 0.5443, 0.8219], ["O", "2a", 0.3332, 0.9567, 0.3036], ["F", "2a", 0.2806, 0.9986, 0.8639]], "relaxed_in": "r²SCAN+rVV10", "starting_structure": "a measured one from the Crystallography Open Database"}, "values": {"filled_shells": {"C 2p": {"electrons_per_atom": 2.7, "centre_eV": -4.7, "lower_mark_eV": -9.0, "upper_mark_eV": -1.0}, "H 1s": {"electrons_per_atom": 0.7, "centre_eV": -5.1, "lower_mark_eV": -9.7, "upper_mark_eV": -2.2}, "O 2p": {"electrons_per_atom": 4.6, "centre_eV": -3.47, "lower_mark_eV": -7.7, "upper_mark_eV": -0.3}, "F 2p": {"electrons_per_atom": 5.3, "centre_eV": -5.53, "lower_mark_eV": -8.8, "upper_mark_eV": -2.8}}, "shares_within_0.3_eV_of_the_valence_band_top_percent": {"O 2p": 60, "C 2p": 33, "H 1s": 3, "F 2p": 2, "the rest": 3}, "shares_within_0.3_eV_of_the_conduction_band_bottom_percent": {"C 2p": 73, "O 2p": 19, "H 1s": 4, "F 2p": 2, "the rest": 3}, "shares_of_the_highest_filled_state_percent": {"O 2p": 71, "C 2p": 24, "H 1s": 2, "the rest": 4}, "shares_of_the_lowest_empty_state_percent": {"C 2p": 73, "O 2p": 19, "H 1s": 3, "F 2p": 3, "the rest": 3}}, "ground_state": {"method": "r²SCAN+rVV10", "program": "our DFT code", "energy_above_hull_meV_per_atom": 211, "magnetic_order": "none"}, "notes_on_the_results": {"notes": ["The remaining notes are on the crystal's structure and ground state.", "Its volume ends 11% smaller than in the measured structure from which it began. The calculation leaves out thermal and zero-point expansion."]}, "run_times": {"this_property": ["Our DFT code, r²SCAN+rVV10 single point with density of states (60 atoms, 45 k-points, 432-point k-mesh for the density of states): 2.1 min on 16 vCPUs (AMD EPYC)."]}}